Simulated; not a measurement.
{"what": "Modifying a surface, as before an etch: added F, on bare Cu(111)", "coverage": "12 F atoms in the cell, which is 18.2 per nm², or 1 for each (1×1) cell of the unreconstructed face", "series": "The coverage changes, through 1, 3, 4, 6, 9, 12 and 18 in the cell.", "method": "Plane-wave PAW DFT in our DFT code, with a smooth cutoff centred on 570 eV, a shifted 4×4 mesh, a dipole correction, and Gaussian smearing of 0.2 eV, extrapolated to zero. Slabs and gases were relaxed in r²SCAN+rVV10. RPBE and rev-vdW-DF2 are single points on the r²SCAN+rVV10 structures and lattice, and of those only rev-vdW-DF2 has dispersion. The cell keeps the untreated lattice, so a modified layer can be strained. Energies have no zero-point, thermal or spin–orbit terms, and none is a barrier. Each slab's energy had a search for lower electronic states, spin-polarised ones included. Each gas is the lowest of a few shapes, in each functional's own lowest spin, which needn't be the measured ground state.", "starting_surface": "Cu₆₀, over 65.9 Å². The slab was cut from the bulk crystal, with 5 atomic layers. The lowest 2 are held at the bulk's places.", "search": "Basin hopping with short anneals, on the learned potentials PET-MAD-XS and PET-MAD-S (1.6), which have no spin, tried 21,651 structures, with the added atoms on the surface, in its bonds and beneath it. From the lowest, 400 more were tried on another learned potential. The lowest structures on like materials, at a lower coverage (repeated at other sites) and with other added elements were also tried here, first on a learned potential. The surface's own atoms could move, but none was added or lost. A structure didn't count if a molecule had come off, if two like added atoms had bonded, if one lay among the held atoms, or if it stood over 6 Å above the starting top. DFT calculated 20 of them and relaxed 12, with PET-MAD-S choosing the optimiser's steps. DFT ranked them without spin, apart from the few that had a search for lower states, and then tried 19 of the others again with spin. The lowest in this cell needn't be the real surface's form, nor one that it can reach.", "known_errors": "This kind's check against measurements passed for structures, and missed for energies and levels. In r²SCAN+rVV10, 25 bond lengths of adatoms on metals, Si and Ge were off by a mean 1.3% (0.03 Å), and the commonest site was right in all 30 layers, though for I on Ni(100) the lowest structure was a rebuilt one, and not the measured overlayer. It overbound H, O, Cl and I on metals by a mean 12% of the bond to the free atom (0.41 eV in 14 cases, against a mark of 8%), and by 28% in the four with a halogen. On those 14, rev-vdW-DF2 erred by 12% and RPBE by 5%. They take the lowest calculated coverage, which can be below the measured one. In r²SCAN+rVV10, eight changes of a work function, ionisation energy or electron affinity were off by a mean 38% (0.51 eV, against a mark of 25%), and 11 of 12 measured signs were right. The largest error was 87% (2.6 eV), for O on diamond, where the search found a rebuilt layer that the real surface needn't have. Against nine measured enthalpies of reactions among main-group gases, the bare electronic energies were off by a mean 2% (0.16 eV) in r²SCAN+rVV10, 8% in RPBE, 5% in rev-vdW-DF2 and 2% in HSE06. Against four of tungsten's fluorides, which also lack spin–orbit coupling, r²SCAN+rVV10 overbound by a mean 7% (0.9 eV). Removal energies haven't been checked against measurements, and aren't etch rates. They can jump by several eV between coverages, with how well the hole heals. Of about 1,600 whose remaining atoms another calculation also reached, a fifth were over 10% lower with the rest in its lowest known form. RPBE's removal energies can be far below the others'. In one test each on Si, TiN and HfO₂, relaxing the slabs in RPBE at its own volume raised them by 1, 5 and 19% (up to 0.65 eV), which closed under a fifth of that difference. A second search, twice as hard and from another seed, ended over 0.05 eV a cell above or below the first in 3 of 78 plain overlayers, and in 33 of 76 rebuilt layers. Those 33 differed by a median 3% of the mean reaction energy (0.04 eV), and four by over 10%. On the same structures and one k-point, VASP differed from our DFT code by a mean 0.7% in both 173 reaction energies (0.01 eV) and 100 removal energies (0.03 eV). Lower structures can still have been missed. A rebuilt layer's shift of levels depends on the structure that its search ended in, which all the methods share. In 76 such layers a second search moved it by a mean 22% (0.24 eV) in r²SCAN+rVV10, and by up to 2 eV, with a change of sign. It moved 78 plain overlayers' shifts by a mean 4%, and seven of those by 0.05 to 0.5 eV.", "lowest_structure_in_r²SCAN+rVV10": "Back bonds broken in the cell: 24. Added atoms that lie beneath a neighbour: 7. Atoms other than H, N, O, S and halogens that lie over 1.2 Å from the starting places that they best match: 3 Cu (up to 2.9 Å; 3 lifted by over 1.5 Å, and at most 2.7).", "reaction_energies_eV (negative is downhill)": [{"reaction": "1/2 F₂(g) → F(surface)", "mean_from_the_starting_surface": {"r²SCAN+rVV10": -2.89, "RPBE": -2.23, "rev-vdW-DF2": -2.52}, "methods_on_its_sign": "they agree", "mean_from_9_to_12_in_the_cell": {"r²SCAN+rVV10": -2.62, "RPBE": -2.08, "rev-vdW-DF2": -2.28}}, {"reaction": "F(g) → F(surface)", "mean_from_the_starting_surface": {"r²SCAN+rVV10": -3.75, "RPBE": -3.21, "rev-vdW-DF2": -3.7}, "methods_on_its_sign": "they agree"}, {"reaction": "HF(g) → F(surface) + 1/2 H₂(g)", "mean_from_the_starting_surface": {"r²SCAN+rVV10": -0.07, "RPBE": 0.47, "rev-vdW-DF2": 0.19}, "methods_on_its_sign": "they disagree"}], "taking_off_an_atom": {"about": "The energy to take one atom of the surface into the gas, alone or with ligands from within 5 Å. PET-MAD-S ranked up to 12 unlike atoms that have enough within that reach, mostly with only their own and the nearest others, and DFT relaxed what the easiest of those left behind. That had no further search, so each value is an upper bound on its reaction's energy in this cell. A lone atom was taken from a modified site. Bonds and moves are net changes, since a like atom can drop into the hole. Only these products were tried.", "from_this_surface": [{"leaves_as": "Cu(g)", "its_unpaired_electrons_in_r²SCAN+rVV10": 1, "energy_eV": {"r²SCAN+rVV10": 4.08, "RPBE": 2.79, "rev-vdW-DF2": 3.45}, "methods_on_the_sign": "they agree", "bonds_cut": {"Cu–Cu": 7, "Cu–F": 3}, "net_bonds_gained_by_the_rest": {"Cu–F": 3}, "atoms_tried": 11, "largest_move_of_the_rest_Å": 1.27}, {"leaves_as": "CuF(g)", "its_unpaired_electrons_in_r²SCAN+rVV10": 0, "energy_eV": {"r²SCAN+rVV10": 3.72, "RPBE": 1.7, "rev-vdW-DF2": 2.85}, "methods_on_the_sign": "they agree", "bonds_cut": {"Cu–Cu": 7, "Cu–F": 4}, "net_bonds_gained_by_the_rest": {"Cu–F": 2}, "its_ligands": "It had 1 of its 1 ligand already.", "atoms_tried": 11, "largest_move_of_the_rest_Å": 1.06}, {"leaves_as": "CuF₂(g)", "its_unpaired_electrons_in_r²SCAN+rVV10": 1, "energy_eV": {"r²SCAN+rVV10": 3.51, "RPBE": 1.83, "rev-vdW-DF2": 2.62}, "methods_on_the_sign": "they agree", "bonds_cut": {"Cu–F": 5}, "net_bonds_gained_by_the_rest": {"Cu–F": 1, "Cu–Cu": 1}, "its_ligands": "It had 2 of its 2 ligands already.", "atoms_tried": 11, "largest_move_of_the_rest_Å": 1.8}], "from_the_starting_surface": [{"leaves_as": "Cu(g)", "its_unpaired_electrons_in_r²SCAN+rVV10": 1, "energy_eV": {"r²SCAN+rVV10": 5.08, "RPBE": 3.77, "rev-vdW-DF2": 4.41}, "methods_on_the_sign": "they agree", "bonds_cut": {"Cu–Cu": 9}, "atoms_tried": 1, "largest_move_of_the_rest_Å": 0.04}]}, "the_modified_layer": {"about": "All in r²SCAN+rVV10, as means over each group. For the surface's own atoms, two numbers are the values before and after the modification. Bonds are judged by distance. A back bond joins two of the starting surface's atoms, other than H and terminal groups, and counts as broken once it's 25% longer or another atom has gone into it. ICOHP (more negative for a stronger covalent bond, and not a bond energy) and the bond order ICOBI come from our DFT code's own, still provisional projection, and compare only between bonds of the same elements. Bader's charges are left out where their basins are in doubt. Löwdin's depend on the projection, and show only trends.", "added_atoms": [{"atoms": "5 F, bonded to 3 Cu, with at least one of those over 0.6 Å above it", "height_over_those_Å": 0.31, "Bader_charge_e": -0.72, "Löwdin_charge_e": -0.66, "F–Cu": {"length_Å": 2.048, "range_Å": [1.93, 2.36], "ICOHP_eV": -1.21, "ICOBI": 0.13}}, {"atoms": "4 F, bonded to 2 Cu", "height_over_those_Å": 0.71, "Bader_charge_e": -0.69, "Löwdin_charge_e": -0.64, "F–Cu": {"length_Å": 1.893, "ICOHP_eV": -2.01, "ICOBI": 0.25}}, {"atoms": "1 F, bonded to 3 Cu", "height_over_those_Å": 1.44, "Bader_charge_e": -0.68, "Löwdin_charge_e": -0.65, "F–Cu": {"length_Å": 2.059, "range_Å": [1.92, 2.14], "ICOHP_eV": -1.12, "ICOBI": 0.12}}, {"atoms": "1 F, bonded to 4 Cu, with at least one of those over 0.6 Å above it", "height_over_those_Å": -0.1, "Bader_charge_e": -0.76, "Löwdin_charge_e": -0.7, "F–Cu": {"length_Å": 2.223, "range_Å": [2.09, 2.41], "ICOHP_eV": -0.73, "ICOBI": 0.08}}, {"atoms": "1 F, bonded to 2 Cu, with at least one of those over 0.6 Å above it", "height_over_those_Å": 0.45, "Bader_charge_e": -0.7, "Löwdin_charge_e": -0.65, "F–Cu": {"length_Å": 1.916, "ICOHP_eV": -1.79, "ICOBI": 0.2}}], "lowest_and_highest_added_atom_over_the_starting_top_Å": [0.19, 3.46], "mean_distance_to_the_nearest_like_added_atom_Å": {"F": 2.63}, "the_surface's_atoms": [{"atoms": "6 Cu, bonded to 1 F of the added atoms", "rise_Å": 0.0, "Bader_charge_e": [-0.02, 0.31], "change_of_Löwdin_charge_e": 0.27, "back_bonds_an_atom": {"before": 9.5, "kept": 8.3, "broken": 1.2}, "kept_back_bonds": {"to": "Cu", "length_Å": [2.513, 2.517], "ICOHP_eV": [-0.85, -0.83], "ICOBI": [0.118, 0.123]}}, {"atoms": "1 Cu, bonded to 2 F of the added atoms", "rise_Å": 0.1, "Bader_charge_e": [-0.03, 0.54], "change_of_Löwdin_charge_e": 0.46, "back_bonds_an_atom": {"before": 9.0, "kept": 6.0, "broken": 3.0}, "kept_back_bonds": {"to": "Cu", "length_Å": [2.51, 2.518], "ICOHP_eV": [-0.83, -0.82], "ICOBI": [0.117, 0.134]}}, {"atoms": "3 Cu, bonded to 3 F of the added atoms", "rise_Å": -0.05, "Bader_charge_e": [-0.03, 0.51], "change_of_Löwdin_charge_e": 0.44, "back_bonds_an_atom": {"before": 9.0, "kept": 7.3, "broken": 1.7}, "kept_back_bonds": {"to": "Cu", "length_Å": [2.512, 2.547], "ICOHP_eV": [-0.84, -0.76], "ICOBI": [0.12, 0.116]}}, {"atoms": "3 lifted Cu, bonded to 5 F of the added atoms", "rise_Å": 2.56, "Bader_charge_e": [-0.03, 1.4], "change_of_Löwdin_charge_e": 1.19, "size_of_the_Hirshfeld_moment_μB": [0, 0.72], "back_bonds_an_atom": {"before": 9.0, "kept": 0.3, "broken": 8.7}, "kept_back_bonds": {"to": "Cu", "length_Å": [2.518, 3.118], "ICOHP_eV": [-0.91, -0.04], "ICOBI": [0.133, 0.006]}}], "broken_back_bonds_in_the_cell": 24, "the_cell's_net_and_summed_absolute_moments_μB": {"after": [0.98, 2.6]}}, "levels_eV": {"work_function_before_and_after": {"r²SCAN+rVV10": [4.95, 6.46], "RPBE": [4.66, 6.38], "rev-vdW-DF2": [5.06, 6.86]}, "its_change": {"r²SCAN+rVV10": 1.51, "RPBE": 1.72, "rev-vdW-DF2": 1.8}}, "other_structures": {"others_that_r²SCAN+rVV10_relaxed_to_within_0.01_to_0.2_eV_a_cell": 3, "some_with_other_sites_or_bonds (which needn't be the next lowest)": [{"r²SCAN+rVV10_energy_above_this_one_eV_a_cell": 0.02, "added_atoms": "6 F bonded to 2 Cu; 3 F bonded to 3 Cu; 3 F bonded to 3 Cu, with at least one of those over 0.6 Å above it. Broken bonds of the surface's own: 24."}, {"r²SCAN+rVV10_energy_above_this_one_eV_a_cell": 0.27, "added_atoms": "6 F bonded to 3 Cu, with at least one of those over 0.6 Å above it; 4 F bonded to 2 Cu; 1 F bonded to 2 Cu, with at least one of those over 0.6 Å above it; 1 F bonded to 3 Cu. Broken bonds of the surface's own: 29."}]}, "structure": {"about": "Relaxed in r²SCAN+rVV10, in Cartesian Å, and without its 36 deepest atoms.", "cell": [[8.721, 0.0, 0.0], [-4.36, 7.553, 0.0], [0.0, 0.0, 28.0]], "added": ["F 2.78 3.07 13.65", "F 1.33 5.68 13.52", "F 4.57 0.68 13.28", "F 1.14 2.02 12.17", "F 3.35 6.58 12.02", "F -0.40 4.31 12.00", "F -1.85 7.29 11.82", "F 6.66 1.36 11.69", "F 5.16 3.96 11.59", "F 2.02 4.22 10.94", "F 3.69 1.85 10.70", "F 1.08 6.78 10.38"], "others": ["Cu 1.24 3.90 12.90", "Cu 2.92 1.40 12.74", "Cu 1.70 7.29 12.60", "Cu -0.80 6.31 10.29", "Cu 5.72 2.41 10.22", "Cu 7.97 1.24 10.19", "Cu -0.73 3.77 10.19", "Cu -3.00 7.50 10.18", "Cu -2.89 5.05 10.16", "Cu 1.42 2.45 10.15", "Cu 3.45 6.30 10.14", "Cu 3.69 3.84 10.07", "Cu 0.75 6.29 8.26", "Cu 7.25 2.53 8.20", "Cu -1.43 5.06 8.18", "Cu -1.46 7.55 8.18", "Cu 5.05 6.28 8.18", "Cu 0.71 1.24 8.17", "Cu 0.73 3.76 8.16", "Cu 5.09 1.26 8.13", "Cu 5.11 3.74 8.13", "Cu 7.26 0.01 8.12", "Cu 2.90 2.51 8.11", "Cu 2.91 5.03 8.09"]}, "run_times": ["r²SCAN+rVV10 relaxation of the starting surface in our DFT code, with other functionals' single points (60 atoms): 831 s on 16 vCPUs (AMD EPYC).", "r²SCAN+rVV10 relaxations of a gas in our DFT code, with other functionals' single points, 7 runs (1 to 3 atoms): 29 to 1,851 s each on 8 vCPUs (AMD EPYC, Intel Xeon).", "relaxations with the treatment undone, on the learned potential PET-MAD-S (1.6): 25 s on 32 vCPUs (Intel Xeon 6975P-C).", "r²SCAN+rVV10 relaxations of the surfaces that products leave behind, in our DFT code, with other functionals' single points, 2 runs (59 to 71 atoms): 465 to 8,674 s each on 32 vCPUs (AMD EPYC).", "basin hopping on the learned potentials PET-MAD-XS and PET-MAD-S (1.6), 2 runs (72 atoms): 1,495 to 1,558 s each on 16 vCPUs (AMD EPYC).", "random changes to structures, with no calculation, 2 runs: 7 to 8 s each on 4 vCPUs (AMD EPYC).", "relaxations with a learned potential, and not DFT, 6 runs (72 atoms): 1 to 37 s each on one shared H100.", "r²SCAN+rVV10 relaxations of a coverage's candidates in our DFT code, with other functionals' single points, 2 runs (72 atoms): 4,727 to 11,416 s each on 32 vCPUs (AMD EPYC, Intel Xeon)."]}